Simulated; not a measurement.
{"formula": "MnN", "space_group": "Fm-3m", "property": "Raman spectrum", "method": {"name": "harmonic modes at Γ, from force constants by displacements in r²SCAN", "program": "The DFT code, with our own scripts for the modes and their symmetries", "known_error": "In our tests on 8 metals, half of 23 measured Raman lines were met within 2.1%, but three were 13 to 15% off."}, "notes": ["The magnetic order has less symmetry than the atoms, and the modes are averaged over its domains, so any splitting that it causes is left out.", "Scattering by magnons is left out.", "The k-points can move a metal's low modes far: in our tests a denser mesh raised one by half in one metal, and made a large imaginary one real in another.", "The remaining notes are on the crystal's structure and ground state.", "r²SCAN can give a metal moments that are too large, or that the real one lacks, and can choose the wrong order.", "r²SCAN's large moments on Mn made several metals' volumes over 5% too large in our tests."], "caution": "The crystal's structure or ground state is in some doubt; see the notes after the results.", "values": {"lines_allowed_by_symmetry": 0, "strongest_line_cm-1": null, "strongest_line_percent_of_area": null, "strongest_line_efficiency_1e-9_per_cm_per_sr": 0, "total_efficiency_1e-9_per_cm_per_sr": 0, "lines": [], "optical_modes_by_where_symmetry_allows_them": {"infrared": "T1u"}}, "structure": {"cell": {"a": 4.188}, "sites": [["Mn", "4a", 0, 0, 0], ["N", "4b", 0.5, 0.5, 0.5]], "relaxed_in": "r²SCAN", "starting_structure": "a calculated one from the Materials Project"}, "ground_state": {"method": "r²SCAN", "program": "dft", "energy_above_hull_meV_per_atom": 0, "magnetic_order": "antiferromagnetic"}, "notes_on_the_results": {"notes": ["There is no first-order Raman line. Weaker scattering by pairs of phonons isn't calculated.", "A separate calculation of its harmonic spectrum, by frozen waves, found no imaginary mode at its own wavevectors.", "The remaining notes are on the crystal's structure and ground state.", "In its magnetic order, a distortion strains the crystal by up to 1.0%, which is averaged out in the structure that is given."]}, "run_times": {"this_property": ["r²SCAN finite-difference Γ-point phonons with their ground state (4 atoms, 5,324 k-points, spin-polarised): 2.0 min on 16 vCPUs (AMD EPYC)."]}}